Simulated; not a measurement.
{"formula": "KNbO3", "space_group": "Pm-3m", "property": "the elastic constants, and the bulk, shear and Young's moduli, in a hybrid", "method": {"name": "small strains in a hybrid, starting from the crystal as relaxed in r²SCANh", "program": "dft", "run_in": "r²SCANh", "as_run": ["The DFT code strained the relaxed crystal in r²SCANh. Its stresses are corrected for a coarse k-mesh by runs of r²SCAN."], "in_general": "The crystal is strained slightly along each independent direction, in the hybrid that relaxed it and its own magnetic order. Each cell's atoms are relaxed on a coarse k-mesh, and r²SCAN's change of stress on a fine one corrects for that, except in a magnetic or correlated insulator, or where a strain nearly closes r²SCAN's gap. The moduli are Hill's means at 0 K. The DFT code relaxes the crystal and each strained cell's atoms, and gives the stresses. Our own scripts combine them and fit the constants."}, "notes": ["The DFT code strained the relaxed crystal in r²SCANh. Its stresses are corrected for a coarse k-mesh by runs of r²SCAN."], "structure": {"cell": {"a": 3.984}, "sites": [["K", "1a", 0, 0, 0], ["Nb", "1b", 0.5, 0.5, 0.5], ["O", "3c", 0, 0.5, 0.5]], "relaxed_in": "r²SCANh", "starting_structure": "a calculated one from the Materials Project"}, "values": {"bulk_modulus_in_GPa": 203, "shear_modulus_in_GPa": 130, "Young's_modulus_in_GPa": 322}, "notes_on_the_results": {"notes": ["Elastic constants in GPa (atoms relaxed under strains of about 1%): C₁₁ = 441, C₁₂ = 84.7, C₄₄ = 105.", "A polycrystal, by Hill's mean: bulk modulus 203 GPa, shear modulus 130 GPa, Young's modulus 322 GPa, Poisson's ratio 0.24.", "Held at the hybrid's lattice and not its own, and with its atoms relaxed, r²SCAN gives a bulk modulus of 204 GPa and a shear modulus of 128 GPa."]}, "run_times": {"this_calculation": ["r²SCAN relaxation in a fixed cell for the elastic constants, 3 runs (5 atoms, 250 k-points, 1 step): 3 to 6 s each on 4 vCPUs, summing to 13 s.", "r²SCANh relaxation in a fixed cell for the elastic constants, 2 runs (5 atoms, 5×5×5 k-mesh, 1 step): 18 to 19 s each on 16 vCPUs.", "r²SCAN single point for the elastic constants, 4 runs (5 atoms): from 2 s (5×5×5 k-mesh) to 4 s (250 k-points) on 4 vCPUs, summing to 10 s.", "Together these used 11 vCPU-minutes."]}}